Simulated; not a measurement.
{"step": "SiOC(CH3)(CHC(CH3)(O))* → acac* + Si*", "abbreviations": {"acac": "acetylacetonate, C5H7O2"}, "face": "CoSi(100)", "about": "Part of a network of reactions for the thermal atomic layer deposition of CoSi on itself. The slab was cut from the crystal at rev-vdW-DF2's lattice (a = 4.419 Å), and is 7.5 Å thick, with its lowest 50% of atoms held and Co and Si outermost. In rev-vdW-DF2 it had the lowest surface energy, by only 1 to 3%, of 29 endings of 6 low-index faces that aren't polar, each in its smallest cell, at chemical potentials midway between those of the film's equilibria with its two neighbouring solids. In rev-vdW-DF2's tests of this slab with Cl, CO and an adatom, a finer k-mesh than the energies' moved an energy of adsorption by up to 0.008 eV (0.5%), a wider cell (where the site was the same) by 0.005 eV (0.3%), and more held layers by 0.01 eV (0.7%), where the percentages are of those energies' mean size. The clean slab has no moment in rev-vdW-DF2, but r²SCAN+rVV10 has a magnetic state that is 20 meV an atom lower, which isn't used.", "method": "Plane-wave PAW DFT in our DFT code. rev-vdW-DF2 made the structures and vibrations, from starts that learned potentials proposed, and r²SCAN+rVV10, optB88-vdW and RPBE are single points on those structures. optB88-vdW is close kin to rev-vdW-DF2, so their agreement shows little, and RPBE has no dispersion, so it binds large fragments too weakly. A star marks what is adsorbed. Each fragment is alone in its cell on a clean face, where a film that grows is crowded and rough. Energies are electronic, with no zero-point energy unless they say so. The slab is Co48Si48, with its lowest 48 atoms held, in a cell of 1.17 nm² by 27.5 Å, with a dipole correction. Its k-mesh is 2×2 shifted for structures and 3×3 for energies, which are extrapolated from a Gaussian smearing of 0.2 eV. Each energy had a search for lower electronic states. rev-vdW-DF2's also tested for a magnet, and the other methods have spin only where it found one. Wavenumbers are with the slab held still, so by the reduced mass the stretch of a bond to one of its atoms is too low, by up to about half where that atom is much the lighter. Reactants and products are each at their lowest found, and apart, from runs that aren't among those timed here. Atoms count as bonded within 1.22 times the sum of their covalent radii plus 0.1 Å, and hollows of different stacking aren't told apart.", "search": "The learned potential PET-MAD began 18 scans and 40 guesses with the bonds half made, and refined the lowest, which it also tried at 24 other places. Another learned potential climbed from 32 copies of the lowest tops. DFT tried 3 of the lowest paths, and a lower one may exist. Moves between sites and conformers are taken to be faster than the step. One calculator jumped between all these structures, which is the likely cause of any warning on its trajectory's energy.", "known_errors": ["Against 15 barriers of small molecules on Ru, Rh, Ir and NiAl, derived from measurements (three are those of functionals that match molecular beams, one of them RPBE), the mean absolute error was 0.41 eV (46% of the mean size) in rev-vdW-DF2, 0.50 (55%) in r²SCAN+rVV10, 0.35 (39%) in optB88-vdW and 0.16 (18%) in RPBE. On average rev-vdW-DF2 put the 7 from the gas 0.56 eV (77%) too low, the 5 splittings on the surface 0.29 eV (31%) too low and the 3 recombinations 0.28 eV (22%) too high. In rev-vdW-DF2, 29 differences between them of over 0.2 eV (0.87 on average) were 58% off, and 86% had the right sign. So rev-vdW-DF2 missed our pass mark (0.2 eV and 25%, with differences under 50% off and 85% right in sign). RPBE met it. Trends between faces are barely tested. No measured case had a halogen, a precursor or a large ligand, or was on Mo or a silicide.", "A random 162 steps were searched again on PET-MAD alone, about three times as hard and from another seed. In rev-vdW-DF2 its top was over 0.1 eV lower (about 14% of a typical barrier) in 24, and that much higher in 11. Only 10 of the lower ones were converged saddles that lead to the products, and those were at most 0.5 eV lower.", "As a test of the program alone, VASP made r²SCAN+rVV10 single points on the same structures for 1099 steps of smaller fragments without spin. Its barriers differed from our DFT code's by a mean 0.004 eV (0.6% of their mean size), and by at most 0.03."], "outcome": "The top is a saddle that was converged on DFT's forces, with a negative curvature along its mode. DFT relaxations from its two sides gave the structures before and after it. Those could stop at 0.05 eV/Å, so either may be a shelf and no true minimum.", "top_above_the_reactants_eV": {"rev-vdW-DF2": 0.84, "r²SCAN+rVV10": 0.97, "optB88-vdW": 0.81, "RPBE": 0.73, "range": "0.24 eV, 29% of their mean size (0.16 eV without RPBE)"}, "reaction_energy_eV": {"rev-vdW-DF2": 0.11, "r²SCAN+rVV10": 0.07, "optB88-vdW": 0.11, "RPBE": 0.03, "range": "0.08 eV, of values near zero (0.04 eV without RPBE)", "signs": "too near zero to tell"}, "rates": {"about": "By transition-state theory, at kT/h over the highest in free energy of the top and the two sides, with no tunnelling, diffusion or count of equivalent paths. Where two fragments meet, a constant is per site, and is to be multiplied by both coverages. The adsorbate's atoms vibrate harmonically on a rigid slab, with imaginary modes and those under 50 cm⁻¹ raised to that, which understates the entropy of what is loosely bound.", "°C": [200, 300, 400], "forward": {"rev-vdW-DF2_zero_point_change_to_the_top_eV": -0.01, "rev-vdW-DF2_prefactor_over_the_top_at_300_°C_per_s": "1.2e+13", "log10_rate_constant_per_s": {"rev-vdW-DF2": [4.2, 5.8, 6.9], "r²SCAN+rVV10": [2.8, 4.6, 5.9], "optB88-vdW": [4.5, 6.0, 7.1], "RPBE": [5.3, 6.7, 7.7], "range": [2.5, 2.1, 1.8], "range_without_RPBE": [1.7, 1.4, 1.2]}}, "backward": {"rev-vdW-DF2_zero_point_change_to_the_top_eV": 0.0, "rev-vdW-DF2_prefactor_over_the_top_at_300_°C_per_s": "6.1e+12", "log10_rate_constant_per_s": {"rev-vdW-DF2": [5.0, 6.4, 7.4], "r²SCAN+rVV10": [3.2, 4.9, 6.1], "optB88-vdW": [5.3, 6.6, 7.6], "RPBE": [5.3, 6.7, 7.6], "range": [2.1, 1.8, 1.5], "range_without_RPBE": [2.1, 1.7, 1.5]}}}, "in_rev-vdW-DF2": {"apart": {"SiOC(CH3)(CHC(CH3)(O))*": "C to 1 Co (×2); O to 1 Si; Si to 2 Co and 3 Si", "acac*": "O to 1 Si (×2); C to 1 Co (×2)", "Si*": "Si to 3 Co and 2 Si"}, "along_the_path": {"before": {"eV_against_the_top_on_the_structures_mesh": -0.71, "parting_O14–Si15_Å": 1.7, "bonded": "O to 1 Si; C to 1 Co (×2); Si to 2 Co and 3 Si"}, "top": {"eV_against_the_top_on_the_structures_mesh": 0.0, "parting_O14–Si15_Å": 2.44, "bonded": "C to 1 Co (×2); O to 1 Si; Si to 2 Co and 2 Si"}, "after": {"eV_against_the_top_on_the_structures_mesh": -0.14, "parting_O14–Si15_Å": 3.93, "bonded": "C to 1 Co (×2); O to 1 Si; Si to 2 Co and 2 Si"}}, "at_the_top": {"bonds_to_the_slab_Å": {"C5–Co(s)": [2.2], "O6–Si(s)": [1.73], "C7–Co(s)": [2.07], "Si15–Co(s)": [2.41, 2.43], "Si15–Si(s)": [2.48, 2.54]}, "own_bonds_Å": {"C1–C5": 1.51, "C5–O6": 1.39, "C5–C7": 1.42, "C7–C9": 1.45, "C9–C10": 1.5, "C9–O14": 1.26}, "bader_charge_e": -0.71, "bader_charges_e": {"C1": 0.02, "C5": 0.43, "O6": -1.3, "C7": -0.14, "C9": 0.84, "C10": -0.0, "O14": -1.12, "Si15": 0.36}, "work_function_eV": {"clean": 4.79, "with_it": 4.56}, "d_band_centre_of_the_bonded_atoms_when_clean_eV": -1.15, "largest_move_of_a_slab_atom_Å": 0.27, "wavenumbers_cm-1": "83i 86 103 113 129 135 149 181 195 217 239 252 308 345 366 443 513 545 583 614 775 867 891 968 983 988 1008 1103 1260 1273 1335 1336 1390 1397 1407 1416 1447 1486 2849 2933 2941 3004 3007 3027 3056", "structure_Å": "C1 0.00 0.00 2.47; H2 -0.36 0.22 3.49; H3 -0.90 -0.26 1.88; H4 0.68 -0.86 2.51; C5 0.68 1.24 1.96; O6 -0.20 2.32 1.85; C7 2.08 1.37 2.19; H8 2.55 0.43 2.50; C9 2.92 2.49 2.54; C10 2.36 3.82 2.94; H11 2.11 3.76 4.01; H12 1.44 4.07 2.39; H13 3.12 4.61 2.81; O14 4.16 2.29 2.64; Si15 5.28 0.56 1.32; Co(s) 1.89 1.39 0.12; Si(s) -0.32 2.63 0.15; Co(s) 4.36 0.96 -0.89; Si(s) 6.56 0.02 -0.80; Si(s) 5.97 2.60 0.08; Co(s) 5.03 -1.45 0.02"}}, "run_times": ["a search for a fragment's poses with the learned potential PET-MAD (111 atoms): 1,462 s on 16 vCPUs (AMD EPYC).", "a search for a step's saddles with the learned potential PET-MAD (111 atoms): 1,825 s on 16 vCPUs (AMD EPYC).", "rev-vdW-DF2 search for a saddle and its ends in our DFT code, with the learned potential PET-MAD choosing the steps, 2 runs (111 atoms): 1,079 to 1,139 s each on 16 vCPUs (AMD EPYC).", "rev-vdW-DF2 relaxation of a slab in our DFT code (96 atoms): 26 s on 16 vCPUs (AMD EPYC).", "rev-vdW-DF2 single point on a slab in our DFT code, with a search for lower electronic states, 3 runs (96 to 111 atoms): 41 to 816 s each on 16 vCPUs (AMD EPYC).", "r²SCAN+rVV10 single point on a slab in our DFT code, with a search for lower electronic states, 2 runs (96 to 111 atoms): 236 to 247 s each on 16 vCPUs (AMD EPYC).", "optB88-vdW single point on a slab in our DFT code, with a search for lower electronic states, 2 runs (96 to 111 atoms): 72 to 82 s each on 16 vCPUs (AMD EPYC).", "RPBE single point on a slab in our DFT code, with a search for lower electronic states, 2 runs (96 to 111 atoms): 64 to 80 s each on 16 vCPUs (AMD EPYC).", "searches for saddles and their ends with a learned potential, and not DFT (111 atoms): 35 s on one shared H100.", "rev-vdW-DF2 force constants of an adsorbate by finite differences in our DFT code, 3 runs (111 atoms): 694 to 1,029 s each on 16 vCPUs (AMD EPYC)."]}